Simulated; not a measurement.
{"formula": "NiCoP4O12", "space_group": "C2/c", "property": "phonon spectrum", "method": {"name": "harmonic phonons by finite displacements in r²SCAN+U", "program": "The DFT code for the forces and phonopy 4.13 for the interpolation, with our own scripts for the force constants and sums", "known_error": "In our tests of r²SCAN on magnetic insulators, mostly with a U, the highest optical frequency at Γ, without any longitudinal shift, was typically 1% from the measured one and at worst 35% (17 crystals), and the entropy, which lacks the spins' part, up to 22% too low (4)."}, "notes": ["The force constants are from frozen waves at 6 distinct wavevectors, on a superlattice that is at least 14 Å across.", "The LO–TO splitting is from Born charges and ε∞ found by perturbation theory with PBEsol+U, on the crystal as relaxed in PBEsol+U, with a U of 3.32 eV on Co and 6.2 eV on Ni, so the longitudinal modes and the highest frequency are less sure than the rest.", "The optical frequencies at Γ are without the shift of the longitudinal modes.", "The sums over the modes are given whether or not the crystal survives to each temperature, and leave out anharmonicity, thermal expansion and the spins' part.", "An instability between the calculated wavevectors could be missed, as could a weak one to a uniform strain.", "The Debye temperature is that of a Debye spectrum with the same mean frequency, and can lie far from the usual one, which rests on the sound waves.", "The dispersion's lines are in the reciprocal axes of the conventional cell, and run from Γ up to the wave that doubles the primitive cell. A point with * is interpolated, which is least sure for the lowest branches, and can make a real mode imaginary. At ζ = 0 the longitudinal modes have their shift for that direction. Only the lowest and the highest modes are listed, and … stands for the rest.", "Wavevectors q are in the reciprocal axes of the conventional cell.", "The remaining notes are on the crystal's structure and ground state.", "In our tests on oxides, the gap in r²SCAN with a U missed measured ones by 0.5 eV on average, and was about as often too wide as too narrow.", "r²SCAN+U can choose the wrong magnetic order, or give one to a crystal that really has none."], "values": {"has_imaginary_modes": false, "highest_frequency_cm-1": 1377, "optical_frequencies_at_gamma_cm-1": [71, 81, 95, 98, 108, 109, 133, 134, 140, 141, 151, 160, 160, 172, 177, 181, 185, 188, 189, 195, 203, 215, 216, 219, 224, 225, 231, 234, 247, 247, 249, 262, 273, 284, 286, 296, 312, 315, 324, 331, 333, 342, 345, 346, 347, 370, 372, 382, 389, 400, 404, 411, 413, 432, 443, 447, 450, 454, 459, 494, 494, 502, 517, 531, 532, 543, 563, 567, 568, 577, 584, 598, 605, 658, 677, 709, 710, 730, 735, 785, 808, 914, 914, 998, 1010, 1010, 1021, 1035, 1040, 1062, 1072, 1081, 1099, 1106, 1108, 1129, 1148, 1275, 1276, 1284, 1286, 1292, 1307, 1324, 1341], "highest_longitudinal_frequency_at_gamma_cm-1": 1364, "frequencies_at_zone_boundary_cm-1": {"q = (1, 0, 0)": [50, 77, 85, 98, 104, 104, 104, 109, 121, 126, 127, 137, 146, 149, 152, 158, 171, 172, 178, 180, 186, 198, 199, 206, 213, 214, 218, 224, 226, 227, 235, 243, 248, 258, 260, 261, 276, 292, 293, 294, 314, 331, 337, 338, 345, 347, 351, 357, 367, 371, 391, 392, 402, 404, 404, 413, 437, 439, 441, 444, 451, 457, 486, 493, 510, 519, 529, 544, 550, 556, 563, 571, 581, 592, 599, 605, 667, 672, 705, 717, 728, 755, 778, 802, 914, 914, 990, 1005, 1029, 1039, 1050, 1063, 1070, 1098, 1100, 1100, 1107, 1110, 1122, 1146, 1271, 1274, 1289, 1290, 1292, 1302, 1316, 1377], "q = (0, 0, 1/2)": [63, 63, 72, 72, 79, 79, 107, 107, 112, 112, 126, 126, 153, 153, 162, 162, 164, 164, 168, 168, 198, 198, 206, 206, 210, 210, 222, 222, 237, 237, 243, 243, 257, 257, 261, 261, 285, 285, 295, 295, 325, 325, 335, 335, 340, 340, 353, 353, 363, 363, 390, 390, 405, 405, 410, 410, 439, 439, 447, 447, 458, 458, 500, 500, 517, 517, 530, 530, 563, 563, 567, 567, 582, 582, 602, 602, 668, 668, 714, 714, 733, 733, 797, 797, 914, 914, 1015, 1015, 1021, 1021, 1042, 1042, 1068, 1068, 1097, 1097, 1107, 1107, 1140, 1140, 1276, 1276, 1289, 1289, 1311, 1311, 1348, 1348], "q = (1/2, 1/2, 1/2)": [64, 71, 78, 86, 91, 93, 99, 102, 116, 120, 126, 134, 145, 152, 153, 158, 171, 172, 174, 182, 192, 201, 202, 207, 207, 218, 222, 223, 230, 231, 233, 237, 244, 247, 257, 269, 274, 288, 292, 307, 322, 331, 333, 341, 347, 349, 349, 355, 369, 379, 383, 388, 399, 404, 404, 406, 434, 435, 445, 453, 454, 456, 503, 507, 511, 520, 526, 534, 550, 558, 570, 570, 583, 586, 603, 603, 665, 665, 710, 713, 731, 742, 792, 798, 914, 914, 1003, 1004, 1029, 1031, 1048, 1064, 1069, 1075, 1088, 1092, 1110, 1120, 1128, 1142, 1275, 1282, 1288, 1293, 1296, 1317, 1318, 1367], "q = (1/2, 1/2, 0)": [68, 75, 76, 90, 92, 94, 102, 105, 109, 120, 131, 137, 139, 152, 158, 164, 167, 170, 174, 179, 182, 190, 200, 200, 207, 212, 219, 220, 232, 234, 239, 247, 250, 253, 261, 262, 276, 290, 292, 301, 322, 323, 338, 338, 342, 350, 352, 358, 374, 374, 381, 388, 402, 407, 409, 409, 431, 438, 444, 451, 453, 457, 494, 500, 512, 521, 528, 531, 555, 567, 569, 570, 581, 589, 600, 604, 660, 672, 705, 714, 726, 748, 795, 799, 914, 914, 997, 998, 1024, 1036, 1057, 1064, 1067, 1076, 1087, 1104, 1112, 1121, 1135, 1142, 1273, 1275, 1286, 1286, 1305, 1308, 1322, 1363], "q = (1, 0, 1/2)": [69, 69, 80, 80, 100, 100, 120, 120, 129, 129, 137, 137, 146, 146, 160, 160, 170, 170, 172, 172, 191, 191, 192, 192, 218, 218, 222, 222, 227, 227, 229, 229, 254, 254, 266, 266, 282, 282, 297, 297, 327, 327, 341, 341, 343, 343, 351, 351, 370, 370, 389, 389, 402, 402, 408, 408, 436, 436, 445, 445, 453, 453, 499, 499, 522, 522, 526, 526, 551, 551, 567, 567, 588, 588, 601, 601, 666, 666, 714, 714, 737, 737, 794, 794, 914, 914, 1006, 1006, 1025, 1025, 1065, 1065, 1076, 1076, 1095, 1095, 1109, 1109, 1132, 1132, 1278, 1278, 1285, 1285, 1301, 1301, 1349, 1349]}, "dispersion_cm-1": {"(ζ, 0, 0)": {"ζ = 0": [0, 0, 0, 71, 81, 95, 98, 108, 109, 133, 134, 140, 141, 151, 160, 164, 177, 177, "…", 1286, 1292, 1307, 1324, 1341], "ζ = 1/2*": [42, 54, 71, 73, 88, 96, 104, 110, 115, 120, 127, 138, 149, 155, 159, "…", 1292, 1295, 1302, 1312, 1365], "ζ = 1": [50, 77, 85, 99, 104, 104, 105, 109, 121, 126, 127, 137, 146, 149, 152, "…", 1290, 1292, 1302, 1316, 1377]}, "(0, ζ, 0)": {"ζ = 0": [0, 0, 0, 71, 81, 95, 98, 108, 109, 133, 134, 141, 142, 151, 160, 160, 171, "…", 1289, 1292, 1307, 1341, 1364], "ζ = 1/2*": [67, 76, 78, 89, 91, 94, 106, 107, 116, 123, 136, 140, 142, 151, 151, "…", 1287, 1296, 1309, 1326, 1369], "ζ = 1": [50, 77, 85, 99, 104, 104, 105, 109, 121, 126, 127, 137, 146, 149, 152, "…", 1290, 1292, 1302, 1316, 1377]}, "(0, 0, ζ)": {"ζ = 0": [0, 0, 0, 71, 81, 95, 98, 108, 109, 133, 134, 140, 142, 151, 160, 162, 172, "…", 1286, 1307, 1324, 1341, 1347], "ζ = 1/4*": [33, 42, 51, 76, 77, 96, 97, 103, 115, 120, 129, 137, 149, 153, 156, "…", 1287, 1307, 1319, 1344, 1348], "ζ = 1/2": [63, 63, 72, 72, 79, 79, 107, 107, 112, 112, 126, 126, 153, 153, 162, 162, 164, 164, 168, 168, 198, 198, 206, 206, 210, 210, 222, 222, 237, 237, "…", 1140, 1140, 1276, 1276, 1289, 1289, 1311, 1311, 1348, 1348]}}, "density_of_states": {"bin_width_cm-1": 100, "percent_of_modes": [6, 15, 16, 12, 10, 10, 3, 5, 0, 2, 8, 4, 4, 3]}, "mean_frequency_cm-1": 524, "mean_frequency_by_element_cm-1": {"Ni": 224, "Co": 197, "P": 644, "O": 537}, "debye_temperature_of_the_mean_frequency_K": 1005, "widest_gap_cm-1": 120, "branch_groups": [{"branches": 56, "range_cm-1": [0, 413], "kinetic_energy_percent": {"O": 65, "P": 14, "Co": 10, "Ni": 10}}, {"branches": 6, "range_cm-1": [431, 461], "kinetic_energy_percent": {"O": 68, "P": 30}}, {"branches": 12, "range_cm-1": [486, 592], "kinetic_energy_percent": {"O": 75, "P": 24}}, {"branches": 2, "range_cm-1": [598, 606], "kinetic_energy_percent": {"O": 83, "P": 16}}, {"branches": 2, "range_cm-1": [658, 677], "kinetic_energy_percent": {"O": 52, "P": 47}}, {"branches": 2, "range_cm-1": [705, 718], "kinetic_energy_percent": {"P": 62, "O": 37}}, {"branches": 2, "range_cm-1": [725, 755], "kinetic_energy_percent": {"O": 51, "P": 49}}, {"branches": 2, "range_cm-1": [778, 808], "kinetic_energy_percent": {"P": 72, "O": 28}}, {"branches": 2, "range_cm-1": [913, 915], "kinetic_energy_percent": {"O": 87, "P": 13}}, {"branches": 14, "range_cm-1": [990, 1150], "kinetic_energy_percent": {"O": 77, "P": 23}}, {"branches": 8, "range_cm-1": [1270, 1377], "kinetic_energy_percent": {"O": 60, "P": 40}}], "zero_point_energy_meV_per_atom": 97.5, "vibrational_free_energy_meV_per_atom": {"50 K": 97, "100 K": 96, "200 K": 89, "298 K": 76, "600 K": 6, "1000 K": -138}, "vibrational_entropy_J_per_K_mol_atoms": {"50 K": 0.9, "100 K": 3.7, "200 K": 9.9, "298 K": 15.5, "600 K": 28.5, "1000 K": 40.0}, "isochoric_heat_capacity_J_per_K_mol_atoms": {"50 K": 2.2, "100 K": 6.2, "200 K": 12.1, "298 K": 15.7, "600 K": 21.1, "1000 K": 23.3}, "isochoric_specific_heat_at_298_K_J_per_g_K": 0.654, "mean_on_site_force_constant_N_per_m": {"Ni": 205, "Co": 161, "P": 1036, "O": 399}, "rms_displacement_along_one_axis_at_298_K_Å": {"Ni": 0.074, "Co": 0.079, "P": 0.073, "O": 0.102}, "rms_displacement_along_one_axis_at_0_K_Å": {"Ni": 0.04, "Co": 0.042, "P": 0.04, "O": 0.06}, "rms_displacement_by_axis_at_298_K_Å": {"Ni": {"a": 0.075, "b": 0.074, "c": 0.073}, "Co": {"a": 0.083, "b": 0.072, "c": 0.087}, "P": {"a": 0.074, "b": 0.071, "c": 0.078}, "O": {"a": 0.1, "b": 0.105, "c": 0.101}}}, "structure": {"cell": {"a": 11.72, "b": 8.29, "c": 9.875, "beta": 118.26}, "sites": [["Ni", "4c", 0.25, 0.25, 0], ["Co", "4e", 0, 0.5549, 0.25], ["P", "8f", 0.0092, 0.2365, 0.4761], ["P", "8f", 0.1962, 0.0074, 0.697], ["O", "8f", 0.0346, 0.3802, 0.4079], ["O", "8f", 0.0503, 0.2547, 0.9181], ["O", "8f", 0.0766, 0.1105, 0.1561], ["O", "8f", 0.1424, 0.1409, 0.5646], ["O", "8f", 0.2025, 0.4162, 0.8249], ["O", "8f", 0.2343, 0.0773, 0.8491]], "relaxed_in": "r²SCAN+U (U = 2.4 eV on Ni and 2.3 eV on Co)", "starting_structure": "a calculated one from the Alexandria database"}, "ground_state": {"method": "r²SCAN+U", "program": "dft", "energy_above_hull_meV_per_atom": 0, "magnetic_order": "antiferromagnetic"}, "notes_on_the_results": {"notes": ["The zone's boundary is listed only where a wave doubles the cell. The softest mode there has 78% of its kinetic energy on O. O moves furthest.", "The forces are those of its calculated antiferromagnetic order at 0 K."]}, "run_times": {"this_property": ["r²SCAN+U single point, 253 runs (spin-polarised): from 30 s (72 atoms, 16 k-points) to 3.4 min (144 atoms, 8 k-points) on 16 vCPUs, summing to 6.4 h.", "PBEsol+U single point, 3 runs (72 atoms, spin-polarised): from 21 s (18 k-points) to 40 s (60 k-points) on 16 vCPUs (AMD EPYC), summing to 86 s.", "PBEsol+U search for the lowest filling of the orbitals (72 atoms, 6 k-points, spin-polarised, light settings): 4.6 min on 16 vCPUs (AMD EPYC).", "PBEsol+U relaxation (72 atoms, 18 k-points, spin-polarised, 8 steps): 49 s on 16 vCPUs (AMD EPYC).", "PBEsol+U single point with band energies, 2 runs (72 atoms, 60 k-points, spin-polarised): 62 s (bands at 16 k-points) and 1.8 min (bands at 61 k-points) on 16 vCPUs.", "PBEsol+U DFPT permittivity and Born charges with their ground state (72 atoms, 18 k-points, spin-polarised): 46 min on 16 vCPUs (AMD EPYC).", "phonopy, phonon spectrum and thermal properties from given force constants (36 atoms): 19 s on 4 vCPUs (AMD EPYC).", "phonopy, phonon density of states from given force constants (36 atoms): 8 s on 4 vCPUs (AMD EPYC).", "phonopy, phonon dispersion from given force constants (36 atoms): 3 s on 4 vCPUs (AMD EPYC).", "Together these used 117 vCPU-hours."]}}